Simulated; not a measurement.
{"formula": "CaFe2(PO4)2(OH)", "space_group": "Pbam", "property": "electric field gradients and quadrupole couplings", "method": {"name": "r²SCAN+U (U = 2.5 eV on Fe)", "program": "dft", "known_error": "In our tests on 74 crystals, none a known magnet or with a U, 83 quadrupole couplings lay typically 10% from the measured ones, but small ones can be far off, and in four salts with nearly degenerate d orbitals Fe's Mössbauer splittings were mostly 1.6 to 3 times too large."}, "notes": ["The gradients are for atoms at rest. Vzz is the tensor's principal value of largest size. A coupling is the size of eQVzz/h, for the isotope's tabulated quadrupole moment Q (Stone, IAEA, INDC(NDS)-0833, 2021). A site's number counts its element's sites in the structure's order.", "The gradients are those of the magnetic state, whose order, uneven filling of the orbitals or slight distortion can give a site a gradient or an asymmetry that the structure's symmetry forbids. Where it makes a site's atoms differ, the largest is given. An NQR line leaves out the hyperfine field of that order, which would split it.", "Our tests had no ²H. Where water or a CH₃, NH₃ or NH₄ group turns, a measured coupling is an average, and can be far smaller.", "The remaining notes are on the crystal's structure and ground state.", "In our tests on oxides, the gap in r²SCAN with a U missed measured ones by 0.5 eV on average, and was about as often too wide as too narrow.", "r²SCAN+U can choose the wrong magnetic order, or give one to a crystal that really has none."], "caution": "Some of these results are doubtful; see the notes after them.", "values": {"sites": {"Ca": {"Vzz_1e21_V_per_m2": 1.49, "asymmetry": 0.02, "isotope": "43Ca", "quadrupole_coupling_size_MHz": 1.47, "highest_NQR_line_MHz": 0.316}, "Fe1": {"Vzz_1e21_V_per_m2": 16.9, "asymmetry": 0.08}, "Fe2": {"Vzz_1e21_V_per_m2": 4.84, "asymmetry": 0.15}, "H": {"Vzz_1e21_V_per_m2": 3.5, "asymmetry": 0.06, "isotope": "2H", "quadrupole_coupling_size_MHz": 0.242, "highest_NQR_line_MHz": 0.185}, "P1": {"Vzz_1e21_V_per_m2": -3.0, "asymmetry": 0.07}, "P2": {"Vzz_1e21_V_per_m2": 1.34, "asymmetry": 0.02}, "O1": {"Vzz_1e21_V_per_m2": 7.94, "asymmetry": 0.47, "Vzz_axis": "towards a neighbouring P", "isotope": "17O", "quadrupole_coupling_size_MHz": 4.91, "highest_NQR_line_MHz": 1.42}, "O2": {"Vzz_1e21_V_per_m2": 7.59, "asymmetry": 0.12, "Vzz_axis": "towards a neighbouring P", "isotope": "17O", "quadrupole_coupling_size_MHz": 4.7, "highest_NQR_line_MHz": 1.41}, "O3": {"Vzz_1e21_V_per_m2": 9.34, "asymmetry": 0.89, "Vzz_axis": "towards a neighbouring P", "isotope": "17O", "quadrupole_coupling_size_MHz": 5.78, "highest_NQR_line_MHz": 1.56}, "O4": {"Vzz_1e21_V_per_m2": 8.82, "asymmetry": 0.7, "Vzz_axis": "towards a neighbouring H", "isotope": "17O", "quadrupole_coupling_size_MHz": 5.46, "highest_NQR_line_MHz": 1.52}, "O5": {"Vzz_1e21_V_per_m2": 9.1, "asymmetry": 0.68, "Vzz_axis": "at 13° to its shortest bond (to P)", "isotope": "17O", "quadrupole_coupling_size_MHz": 5.63, "highest_NQR_line_MHz": 1.57}, "O6": {"Vzz_1e21_V_per_m2": 9.34, "asymmetry": 0.43, "Vzz_axis": "towards a neighbouring P", "isotope": "17O", "quadrupole_coupling_size_MHz": 5.78, "highest_NQR_line_MHz": 1.68}, "O7": {"Vzz_1e21_V_per_m2": 9.52, "asymmetry": 0.33, "Vzz_axis": "towards a neighbouring P", "isotope": "17O", "quadrupole_coupling_size_MHz": 5.89, "highest_NQR_line_MHz": 1.73}}}, "structure": {"cell": {"a": 9.552, "b": 10.821, "c": 6.421}, "sites": [["Ca", "4g", 0.0768, 0.2645, 0], ["Fe", "4e", 0, 0, 0.2624], ["Fe", "4h", 0.1608, 0.4447, 0.5], ["H", "4h", 0.1758, 0.118, 0.5], ["P", "4g", 0.2048, 0.5222, 0], ["P", "4h", 0.0877, 0.7554, 0.5], ["O", "4g", 0.1322, 0.0349, 0], ["O", "4g", 0.1475, 0.6517, 0], ["O", "4h", 0.0502, 0.615, 0.5], ["O", "4h", 0.1606, 0.0285, 0.5], ["O", "4h", 0.2524, 0.2736, 0.5], ["O", "8i", 0.0229, 0.8139, 0.3041], ["O", "8i", 0.1584, 0.4411, 0.1873]], "relaxed_in": "r²SCAN+U (U = 2.5 eV on Fe)", "starting_structure": "a measured one from the Crystallography Open Database"}, "ground_state": {"method": "r²SCAN+U", "program": "dft", "energy_above_hull_meV_per_atom": 0, "magnetic_order": "antiferromagnetic"}, "notes_on_the_results": {"notes": ["By Löwdin's projections, O3's p orbital along the axis of Vzz holds 1.58 electrons, and the two across it 1.80 each on average; O6's p orbital along the axis of Vzz holds 1.57 electrons, and the two across it 1.79 each on average; O7's p orbital along the axis of Vzz holds 1.57 electrons, and the two across it 1.79 each on average. These counts move charge from anions to cations, so they compare only between sites with like neighbours, and to about 0.03 electron. In our tests such counts followed large changes of a gradient, but not always those of about 10%.", "Where the asymmetry is near 1, Vzz's sign and axis say little.", "The remaining notes are on the crystal's structure and ground state.", "The electrons with a U may settle in several states, and this is the lowest that a search found in this cell."]}, "run_times": {"this_property": ["r²SCAN+U single point with electric field gradients (120 atoms, 36 k-points, spin-polarised): 17 min on 16 vCPUs (AMD EPYC).", "r²SCAN+U single point (120 atoms, 36 k-points, spin-polarised): 25 min on 16 vCPUs (AMD EPYC).", "Together these used 11 vCPU-hours."]}}